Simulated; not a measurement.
{"formula": "SrEuSi2N4", "space_group": "I-4", "property": "orbital make-up of the electronic states", "method": {"name": "r²SCAN, with Löwdin's projections of the states", "program": "our DFT code", "known_error": "In our tests on 61 crystals, our DFT code and VASP agreed within 0.05 eV on a centre and 1 point on a share nine times in ten, but another choice of orbitals often changes a share by 10 to 60% of itself, and typically moves a centre by 0.1 eV, or by 0.3 for an early metal's d and 0.7 for a metal's p."}, "notes": ["Our DFT code projects the states on free atoms' orbitals, made orthogonal by Löwdin's method, and our own script averages over energy, so counts and shares are approximate.", "A shell's centre is the mean energy of the middle 80% of its filled states, over all its element's atoms, and its marks are the means around their 10% and 90% points. Its count includes its share of the bonds, so a formally empty shell has one too.", "What a shell has below the lowest energy that is counted, as in the 2s bands of N, O and F, is left out, so its count can be short.", "Energies are from the valence-band top, and states are counted down to −12 eV. A shell may have gaps between its marks, so its centre is a mean and needn't be a level. Weight in a distant band can pull a mark far out, and the centre too.", "The shares of the highest filled and the lowest empty state are means over any states that are degenerate with them. Those within 0.3 eV can differ, since a flatter band nearby can outweigh that state.", "The rest of the states lies in shells that aren't named, such as most elements' outer s, or in no orbital, as between the atoms. Most metals' empty p shells aren't projected on, so their neighbours' counts and shares take in part of that weight.", "The empty d shell of Sr is projected on for the shares, and not for the counts.", "The d shells of Sr and Eu are wide enough to take in part of the neighbours' states, so their weight in the filled states can be too high.", "These states are calculated without spin–orbit coupling, which would split Eu 4f.", "The remaining notes are on the crystal's structure and ground state.", "r²SCAN can make the volume of a compound of divalent Eu 5% too small.", "r²SCAN puts europium's filled 4f states too high, so the real gap may be much wider than r²SCAN's.", "r²SCAN can choose the wrong magnetic order, or give one to a crystal that really has none."], "structure": {"cell": {"a": 5.404, "c": 7.137}, "sites": [["Sr", "2a", 0, 0, 0], ["Eu", "2c", 0, 0.5, 0.25], ["Si", "2b", 0, 0, 0.5], ["Si", "2d", 0, 0.5, 0.75], ["N", "8g", 0.1243, 0.2495, 0.6253]], "relaxed_in": "r²SCAN", "starting_structure": "a calculated one from the Open Quantum Materials Database"}, "values": {"filled_shells": {"Eu 5d": {"electrons_per_atom": 1.0, "centre_eV": -4.34, "lower_mark_eV": -7.3, "upper_mark_eV": -2.4}, "Eu 4f": {"electrons_per_atom": 7.0, "centre_eV": -0.12, "lower_mark_eV": -0.2, "upper_mark_eV": 0.0}, "Si 3p": {"electrons_per_atom": 1.2, "centre_eV": -6.59, "lower_mark_eV": -8.6, "upper_mark_eV": -4.1}, "N 2p": {"electrons_per_atom": 4.5, "centre_eV": -4.68, "lower_mark_eV": -8.2, "upper_mark_eV": -2.7}}, "shares_within_0.3_eV_of_the_valence_band_top_percent": {"Eu 4f": 97, "N 2p": 1, "Sr 4d": 1, "Eu 5d": 1}, "shares_within_0.3_eV_of_the_conduction_band_bottom_percent": {"Eu 5d": 53, "Sr 4d": 28, "N 2p": 5, "Si 3p": 4, "Eu 4f": 1, "the rest": 9}, "shares_of_the_highest_filled_state_percent": {"Eu 4f": 94, "N 2p": 3, "Sr 4d": 1, "Eu 5d": 1}, "shares_of_the_lowest_empty_state_percent": {"Eu 5d": 53, "Sr 4d": 28, "Si 3p": 4, "N 2p": 2, "Eu 4f": 1, "the rest": 12}, "other_spins_edge_below_the_valence_band_top_eV": 2.13, "other_spins_edge_above_the_conduction_band_bottom_eV": 0.48, "top_and_bottom_have_opposite_spins": false}, "ground_state": {"method": "r²SCAN", "program": "our DFT code", "energy_above_hull_meV_per_atom": 59, "magnetic_order": "ferromagnetic"}, "run_times": {"this_property": ["Our DFT code, r²SCAN single point with density of states, 2 runs (8 atoms, 7×7×7 k-mesh, 15×15×15 k-mesh for the density of states, spin-polarised): 55 s to 1.9 min each on 16 vCPUs (Intel Xeon).", "Of these, the runs added for the analysis of the shells (methods run: r²SCAN) used 15 vCPU-minutes.", "Of these, the runs added for the analysis of the band edges (methods run: r²SCAN) used 30 vCPU-minutes.", "A calculation may also rest on runs that weren't added for it."]}}